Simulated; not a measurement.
{"formula": "NdI2Br", "space_group": "C2/m", "property": "band gap", "method": {"name": "HSE06, without phonons or spin–orbit coupling, but for the values that name the coupling", "program": "our DFT code", "known_error": "In our tests on six semiconductors with 4f electrons in the core, HSE06's gap was narrower than the measured one, mostly an edge of absorption, by 0.35 eV on average and by up to 0.6."}, "notes": ["Real 4f levels can lie within the gap, and absorb light below it.", "Coordinates of k are in the reciprocal axes of the conventional cell.", "The remaining notes are on the crystal's structure and ground state.", "Nd is calculated as trivalent, with its 4f electrons held in the core, so their moment and levels are left out. Its PAW file is pslibrary's, regenerated with an added f projector that was set by agreement with VASP.", "The ground state's values with spin–orbit coupling are our DFT code's without it, plus the changes that VASP finds in r²SCAN, since our DFT code can't add it with our PAW files that hold 4f electrons in the core."], "caution": "The crystal's structure or ground state is in some doubt; see the notes after the results.", "structure": {"cell": {"a": 7.735, "b": 12.998, "c": 7.359, "beta": 109.79}, "sites": [["Nd", "4g", 0, 0.1638, 0], ["I", "8j", 0.2481, 0.1669, 0.7433], ["Br", "4i", 0.215, 0, 0.2388]], "relaxed_in": "r²SCAN+rVV10", "starting_structure": "a calculated one, made by putting other elements into a structure from the Materials Project or the Crystallography Open Database and relaxing it with the learned potential PET-OMat"}, "values": {"band_gap_eV": 3.53, "gap_type": "indirect", "valence_top_at": "zone-boundary point k = (0, 1, 0)", "conduction_bottom_at": "zone-boundary point k = (0.5, 0.5, −0.5)", "least_direct_gap_eV": 3.6, "least_direct_gap_at": "zone-boundary point k = (0, 1, 0)", "band_gap_with_spin_orbit_eV": 3.39, "least_direct_gap_with_spin_orbit_eV": 3.46}, "ground_state": {"method": "r²SCAN+rVV10", "program": "our DFT code", "energy_above_hull_meV_per_atom": 66, "band_gap_eV": 2.96, "band_gap_with_spin_orbit_eV": 2.82, "magnetic_order_without_4f_moments": "none"}, "notes_on_the_results": {"notes": ["The gap with spin–orbit coupling is HSE06's, less the 0.14 eV that the coupling takes from the gap in VASP's r²SCAN on this structure. That is only an estimate, and may be too wide, since VASP's band edges weren't searched for. The least direct gap with it is estimated in the same way. The coupling can't be added in our DFT code, since our PAW files with 4f electrons in the core are only scalar-relativistic.", "The remaining notes are on the crystal's structure and ground state.", "The ground state's band edges weren't searched for again with spin–orbit coupling, so its gap with that may be too wide."]}, "run_times": {"this_property": ["Our DFT code, HSE06 single point with band energies (8 atoms, 3×3×3 k-mesh, bands at 5 k-points): 1.8 min on 16 vCPUs (Intel Xeon)."]}}